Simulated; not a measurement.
{"material": "amorphous In₃₉Ga₃₂Sn₂₉ oxide", "family": "amorphous oxide semiconductors", "design": {"base": "In", "second": "Sn", "second_percent": 29, "third": "Ga", "third_percent": 32, "fourth": null, "fourth_percent": 0}, "nominal_atomic_percent": {"Ga": 12.1, "In": 14.74, "O": 62.19, "Sn": 10.96}, "method": "One cell of this glass, which learned potentials quenched from the melt and DFT then relaxed. One cell's values scatter about the glass's. Springs kept the hot anions from pairing. So fast a quench leaves more disorder than a real glass has, and the composition may really crystallise or unmix. VASP then calculated the cells in r²SCAN+rVV10 at one k-point, without spin. A cell counts as relaxed if no force is over 0.15 eV/Å. A learned potential proposes how the ions follow a strain or a field, and directions in which it slides are pinned. That can leave one cell's modulus a fifth too high. The moduli are Voigt's averages, an upper bound. Neighbours are counted within 1.32 times the cation's usual distance to its three nearest anions, and their means are over the cations. The mean bond length averages each kind of bond's median. The formation energy is from the elements' crystals and molecules, whose runs had their own cutoff and k-meshes, with no correction. The electrons' responses are plain r²SCAN's. ε∞ is from our DFT code, by perturbation theory on a 3×3×3 mesh, with the cells as VASP had relaxed them. The ions' part of κ is VASP's, with Born charges from a finite field at one k-point. The spectrum is VASP's, of independent electrons on a 3×3×3 mesh, with the empty bands raised by HSE06's shift. Tauc's line is fitted where α is 30,000 to 200,000 per cm, and no gap is given where it ends well below the cells' lowest transitions. The index is at 633 nm, from our DFT code's ε∞, with that spectrum's dispersion.", "check_against_measurements": {"summary": "Against measurements on dense films and bulk glasses of oxides and oxynitrides, this method's mean error, and its root-mean-square error in a change, were: density 1% low and 5% (45 cases); Young's modulus 18% low and 21% (29 cases); index 1% high and 3% (34 cases); dielectric constant κ 3% low and 37% (76 cases); Tauc gap 13% low and 23% (31 cases, and 1 with no value). Over amorphous materials of all sorts, they were 1% high and 2% for 50 bond lengths, and 1% high and 13% for 53 coordination numbers. No formation energy or thermal conductivity was compared. Those cases had ε∞ from VASP's finite field at one k-point, so the index and κ with our DFT code's ε∞ haven't been compared with measurements.", "properties": {"density": {"bar": "met", "least_change_taken_as_resolved": "12%"}, "Young's modulus": {"bar": "missed, with an error in a change of 21% (23% among films), against a bar of 11% and 64% for predicting no change", "least_change_taken_as_resolved": "26%"}, "refractive index": {"bar": "missed, with an error in a change of 4.1% among films, against a bar of 3.5% and 19% for predicting no change", "least_change_taken_as_resolved": "7%"}, "dielectric constant κ": {"bar": "missed, with an error in a change of 37% (45% among films), against a bar of 15% and 90% for predicting no change", "least_change_taken_as_resolved": "57%"}, "mean bond length": {"bar": "missed, with an error in a change of 2.7% among films, against a bar of 2% and 22% for predicting no change", "least_change_taken_as_resolved": "4%"}, "mean coordination number": {"bar": "missed, with an error in a change of 13% (15% among films), against a bar of 10% and 69% for predicting no change", "least_change_taken_as_resolved": "17%"}}}, "atoms_in_the_cell": {"Ga": 12, "In": 14, "O": 61, "Sn": 11}, "density_g_per_cm3": 6.523, "youngs_modulus_gpa": 124.571, "mean_coordination": 5.568, "mean_bond_length_angstrom": 2.062, "formation_energy_ev_per_atom": -1.856, "static_dielectric_constant": 15.336, "refractive_index": 2.118, "bulk_modulus_gpa": 119.683, "shear_modulus_gpa": 46.954, "electronic_dielectric_constant": 4.27, "hse06_gap_between_levels_at_gamma_ev": 2.489, "failures": [], "structure_from_the_learned_potential": {"cubic_cell_side_angstrom": 10.656, "positions_angstrom": {"Ga": [[8.535, 7.758, 1.058], [2.633, 4.618, 2.947], [0.971, 7.652, 2.36], [10.648, 3.257, 4.86], [2.062, 8.379, 6.145], [6.553, 5.311, 1.675], [4.74, 0.988, 3.806], [5.116, 4.063, 4.564], [10.29, 9.736, 7.566], [1.916, 8.366, 9.611], [2.434, 10.069, 2.106], [5.111, 8.609, 0.681]], "In": [[4.514, 7.465, 8.365], [4.951, 9.84, 6.239], [4.428, 1.957, 0.948], [6.714, 6.564, 5.764], [10.194, 5.729, 9.999], [10.606, 10.372, 0.236], [9.968, 7.176, 5.791], [1.116, 2.583, 1.17], [7.449, 0.038, 1.23], [3.311, 5.805, 0.206], [10.477, 10.575, 3.931], [5.358, 4.033, 7.974], [4.015, 7.378, 3.485], [7.629, 7.796, 8.63]], "O": [[7.184, 3.024, 7.608], [6.392, 4.205, 3.195], [5.443, 4.956, 6.09], [1.514, 6.41, 9.609], [6.034, 7.24, 3.929], [0.432, 9.305, 5.911], [6.061, 8.781, 9.542], [8.073, 6.257, 2.254], [6.802, 8.668, 1.66], [6.988, 5.787, 8.034], [0.855, 1.621, 4.69], [2.502, 1.431, 10.581], [3.678, 7.877, 10.25], [1.393, 6.646, 6.231], [6.014, 1.519, 2.441], [8.886, 9.611, 2.84], [0.704, 9.697, 9.059], [9.174, 3.759, 3.806], [3.791, 5.436, 8.6], [10.656, 6.683, 3.79], [5.179, 6.376, 1.089], [10.065, 4.166, 0.889], [0.933, 3.936, 3.056], [9.404, 0.704, 7.624], [3.768, 2.839, 7.166], [3.637, 8.38, 5.29], [10.284, 5.576, 7.861], [9.367, 8.169, 7.679], [6.656, 0.143, 7.266], [4.153, 0.033, 8.221], [6.906, 3.959, 0.472], [5.303, 10.627, 0.393], [10.332, 6.923, 1.241], [8.82, 9.389, 0.128], [1.545, 1.279, 7.422], [6.391, 2.327, 5.07], [0.7, 0.651, 1.982], [3.777, 2.85, 4.142], [8.602, 1.783, 1.824], [2.705, 8.36, 7.881], [8.359, 6.676, 10.211], [1.392, 9.131, 3.394], [3.392, 0.929, 2.472], [8.178, 8.223, 5.312], [5.935, 10.206, 4.363], [1.469, 3.915, 5.93], [8.693, 1.103, 4.625], [1.498, 8.956, 0.782], [3.985, 8.929, 2.154], [3.061, 3.847, 1.228], [5.9, 8.069, 7.012], [8.567, 5.575, 5.706], [2.357, 6.404, 2.111], [9.249, 3.69, 9.109], [7.534, 1.156, 10.037], [9.619, 3.018, 6.519], [4.916, 2.362, 9.525], [3.857, 5.389, 3.988], [1.49, 3.564, 8.832], [10.357, 1.742, 10.25], [3.657, 0.523, 5.301]], "Sn": [[9.833, 5.283, 2.629], [5.916, 0.332, 9.151], [10.608, 2.278, 8.251], [7.569, 2.503, 3.429], [8.515, 4.583, 7.42], [1.677, 5.221, 7.631], [2.563, 2.149, 5.671], [7.836, 1.511, 6.409], [3.077, 1.72, 8.705], [8.472, 2.831, 0.088], [7.232, 8.833, 3.717]]}}, "structure_relaxed_by_dft": {"cubic_cell_side_angstrom": 10.636, "positions_angstrom": {"Ga": [[8.531, 7.765, 1.071], [2.66, 4.564, 2.979], [0.986, 7.632, 2.361], [10.629, 3.252, 4.83], [2.066, 8.376, 6.106], [6.545, 5.319, 1.682], [4.749, 0.978, 3.8], [5.113, 4.046, 4.58], [10.278, 9.729, 7.555], [1.907, 8.355, 9.59], [2.434, 10.058, 2.105], [5.1, 8.594, 0.671]], "In": [[4.495, 7.439, 8.337], [4.939, 9.817, 6.235], [4.417, 1.966, 0.946], [6.688, 6.554, 5.75], [10.157, 5.732, 9.971], [10.578, 10.354, 0.25], [9.949, 7.157, 5.794], [1.113, 2.578, 1.167], [7.417, 0.043, 1.215], [3.291, 5.791, 0.215], [10.462, 10.536, 3.93], [5.345, 4.02, 7.986], [4.013, 7.361, 3.464], [7.618, 7.799, 8.618]], "O": [[7.162, 3.01, 7.575], [6.375, 4.195, 3.19], [5.432, 4.944, 6.111], [1.5, 6.399, 9.581], [6.034, 7.219, 3.907], [0.424, 9.3, 5.89], [6.05, 8.788, 9.526], [8.064, 6.26, 2.272], [6.788, 8.659, 1.659], [6.979, 5.771, 8.041], [0.841, 1.601, 4.69], [2.49, 1.41, 10.563], [3.669, 7.856, 10.223], [1.401, 6.636, 6.21], [6.02, 1.507, 2.421], [8.911, 9.528, 2.813], [0.714, 9.71, 9.049], [9.14, 3.753, 3.784], [3.768, 5.416, 8.587], [10.633, 6.671, 3.793], [5.16, 6.371, 1.095], [10.05, 4.16, 0.884], [0.929, 3.921, 3.06], [9.364, 0.706, 7.604], [3.76, 2.832, 7.145], [3.658, 8.366, 5.272], [10.264, 5.563, 7.825], [9.378, 8.143, 7.694], [6.642, 0.135, 7.249], [4.137, 0.042, 8.206], [6.908, 3.948, 0.488], [5.273, 10.624, 0.391], [10.318, 6.913, 1.227], [8.789, 9.382, 0.099], [1.533, 1.266, 7.404], [6.344, 2.317, 5.043], [0.702, 0.653, 1.993], [3.731, 2.872, 4.113], [8.606, 1.766, 1.815], [2.701, 8.362, 7.853], [8.318, 6.667, 10.205], [1.418, 9.106, 3.415], [3.394, 0.938, 2.471], [8.169, 8.222, 5.325], [5.944, 10.18, 4.361], [1.46, 3.907, 5.925], [8.65, 1.078, 4.595], [1.49, 8.931, 0.79], [3.981, 8.921, 2.147], [3.069, 3.824, 1.23], [5.903, 8.054, 7.011], [8.536, 5.558, 5.677], [2.356, 6.362, 2.105], [9.227, 3.691, 9.083], [7.516, 1.165, 10.007], [9.593, 3.011, 6.489], [4.903, 2.378, 9.507], [3.861, 5.395, 4.017], [1.485, 3.556, 8.819], [10.339, 1.735, 10.22], [3.657, 0.527, 5.292]], "Sn": [[9.822, 5.279, 2.622], [5.899, 0.334, 9.131], [10.581, 2.275, 8.223], [7.552, 2.497, 3.407], [8.491, 4.571, 7.393], [1.677, 5.215, 7.614], [2.55, 2.14, 5.657], [7.81, 1.501, 6.382], [3.058, 1.723, 8.689], [8.471, 2.823, 0.083], [7.237, 8.807, 3.712]]}}, "run_times": ["r²SCAN response to a field in our DFT code, 4 runs (98 to 103 atoms): 26 to 33 s each on one H100."]}